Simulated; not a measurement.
{"formula": "CrBr3", "space_group": "R-3", "property": "the optical frequencies, with the atoms that move in each", "method": {"name": "lattice dynamics at Γ, starting from the crystal as relaxed in BEEF-vdW", "program": "VASP 6.6.1", "run_in": "BEEF-vdW", "as_run": ["VASP calculated the vibrations at Γ from displacements in BEEF-vdW, for the relaxed crystal, in its magnetic order."], "in_general": "The harmonic frequencies at the zone centre of the primitive cell are calculated in the ground state's own method and magnetic order, for a metal or an insulator. They leave out the longitudinal shift, anharmonicity and the rest of the zone, so they can't show that a crystal is stable. Against 15 or more crystals' measurements, r²SCAN's and HSE06's highest frequency was typically 2 or 3% off, more if soft. Our DFT code gives the force constants, or VASP the forces on displaced atoms, from which our own scripts take them. The scripts impose the crystal's symmetry and the acoustic sum rule, and find the modes.", "caveats": ["It is sometimes given in P3, a subgroup of this structure's R-3."]}, "notes": ["VASP calculated the vibrations at Γ from displacements in BEEF-vdW, for the relaxed crystal, in its magnetic order."], "values": {"lowest_optical_vibration_at_Γ_in_cm⁻¹": 66, "highest_vibration_at_Γ_without_the_longitudinal_shift_in_cm⁻¹": 278}, "structure": {"cell": {"a": 6.506, "c": 19.581}, "sites": [["Cr", "6c", 0, 0, 0.1665], ["Br", "18f", -0.0246, 0.3093, 0.0926]], "relaxed_in": "BEEF-vdW", "starting_structure": "a measured one from the Crystallography Open Database"}, "notes_on_the_results": {"notes": ["Optical vibrations at Γ in cm⁻¹, each with the element that has the largest share of its kinetic energy: 66 (×2, 100% Br), 76 (97% Br), 95 (100% Br), 101 (×2, 96% Br), 112 (77% Br), 129 (×2, 96% Br), 137 (×2, 90% Br), 140 (×2, 100% Br), 162 (100% Br), 166 (100% Br), 206 (77% Cr), 225 (×2, 78% Cr), 248 (×2, 86% Cr), 278 (80% Cr). In a polar crystal these are the transverse frequencies.", "Each element's frequency in cm⁻¹, if one of its atoms moved in every primitive cell, all in step, with the other atoms held, as a root mean square over sites and directions: Cr 219 and Br 124. The root mean square of all the frequencies at Γ, with the three acoustic ones as zero, is 153 cm⁻¹."]}, "run_times": {"this_calculation": ["VASP, BEEF-vdW forces in one displaced cell for Γ phonons, 8 runs (8 atoms, 4×4×4 k-mesh, spin-polarised): 4.1 to 7.8 min each on 16 vCPUs (AMD EPYC), summing to 46 min."]}}